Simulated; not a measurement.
{"formula": "La6Zn2Al", "space_group": "Immm", "property": "plasma frequency and Fermi velocity", "method": {"name": "r²SCAN", "program": "The DFT code and BoltzTraP2 26.3.1", "known_error": "In our tests on 28 metals, its plasma frequencies missed the measured ones by 13% in the median and were mostly too high, most of all in the magnets Fe and FeSn, at 1.7 and 2.6 times the measured."}, "notes": ["BoltzTraP2 interpolated the bands from 1136 irreducible k-points. The sums over the Fermi surface are at 300 K, without spin–orbit coupling. The plasma frequency is Drude's, unscreened. All electrons are taken to have one mean free path λ, which isn't calculated. Correlations that make electrons heavier are left out."], "structure": {"cell": {"a": 10.217, "b": 10.368, "c": 10.516}, "sites": [["La", "8l", 0, 0.3008, 0.2445], ["La", "8m", 0.2224, 0, 0.1798], ["La", "8n", 0.268, 0.3188, 0], ["Zn", "4g", 0, 0.1307, 0], ["Zn", "4i", 0, 0, 0.378], ["Al", "2b", 0, 0.5, 0.5], ["Al", "2d", 0.5, 0, 0.5]], "relaxed_in": "r²SCAN", "starting_structure": "a calculated one from the Alexandria database"}, "values": {"plasma_frequency_eV": 1.81, "rms_fermi_velocity_1e5_m_per_s": 1.78, "resistivity_times_mean_free_path_1e-16_ohm_m2": 29.2, "lowest_plasma_frequency_eV": 1.79, "highest_plasma_frequency_eV": 1.83, "resistivity_times_mean_free_path_along_best_axis_1e-16_ohm_m2": 29.0, "resistivity_times_mean_free_path_along_worst_axis_1e-16_ohm_m2": 29.5}, "ground_state": {"method": "r²SCAN", "program": "dft", "energy_above_hull_meV_per_atom": 67, "magnetic_order": "none"}, "notes_on_the_results": {"notes": ["The plasma frequency is 1.83 eV along b, 1.81 along c and 1.79 along a, with a root mean square of 1.81. On their own k-mesh, these sums have 1.22 states per eV and atom at the Fermi level.", "The resistivity times λ is 29.0 × 10⁻¹⁶ Ω m² along a, 29.2 along b and 29.5 along c, with a harmonic mean of 29.2."]}, "run_times": {"this_property": ["r²SCAN single point with band energies, 9 runs (18 atoms, 96 k-points): from 24 s (bands at 38 k-points) to 2.5 min (bands at 1,136 k-points) on 16 vCPUs, summing to 12 min.", "BoltzTraP2, band interpolation and Boltzmann transport, 5 runs (18 atoms): from 3 s (13 bands, 38 irreducible k-points) to 9 s (14 bands, 1,136 irreducible k-points) on 4 vCPUs (AMD EPYC), summing to 23 s.", "Together these used 3.2 vCPU-hours."]}}